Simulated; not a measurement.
{"material": "amorphous Fe₄₃Co₃₂B₂₅", "nominal_atomic_percent": {"B": 25.0, "Co": 32.0, "Fe": 43.0}, "how_its_cells_were_made": "The learned potential PET-OMat-S 1.0 cooled 4 melts of about 100 atoms (starting temperature 2600 to 2700 K) at 73 to 74 K/ps, with its pressure corrected to DFT's, to 45% of their starting temperature, and then to 300 K in a few ps. VASP, in r²SCAN at one k-point, with collinear spin from a ferromagnetic start, then relaxed each glass's atoms and volume at 0 K. So fast a quench leaves more disorder than a real glass has, and the composition may really crystallise or unmix.", "cell": "Number 4 of 4. One cell's values scatter about the glass's.", "atoms_in_the_cell": {"B": 25, "Co": 33, "Fe": 44}, "structure": {"method": "A learned potential's quench, relaxed in r²SCAN by VASP.", "cubic_cell_side_angstrom": 10.026, "positions_angstrom": {"B": [[2.69, 6.32, 2.4], [2.59, 9.42, 3.26], [5.68, 1.14, 8.9], [4.96, 5.62, 6.35], [6.63, 2.84, 6.7], [4.69, 8.19, 8.36], [7.56, 5.11, 8.54], [1.14, 0.49, 2.79], [8.63, 8.71, 9.86], [6.12, 2.56, 3.59], [9.33, 8.5, 5.98], [1.28, 7.99, 0.72], [1.92, 9.7, 7.75], [7.66, 6.39, 4.17], [1.02, 2.27, 3.15], [1.53, 7.55, 5.0], [8.16, 0.52, 1.86], [5.37, 9.23, 1.22], [6.45, 9.05, 4.73], [9.66, 3.15, 3.73], [2.73, 2.98, 8.23], [8.95, 2.94, 0.29], [3.72, 4.27, 8.81], [3.56, 2.73, 5.45], [3.72, 1.0, 5.8]], "Co": [[7.6, 7.66, 5.75], [7.29, 8.8, 1.3], [8.69, 4.89, 3.31], [9.27, 1.06, 3.4], [5.52, 8.3, 2.96], [5.37, 3.73, 5.45], [2.14, 1.73, 6.77], [9.85, 2.11, 8.56], [5.97, 9.06, 6.72], [5.23, 7.45, 0.2], [2.62, 8.11, 9.09], [9.64, 4.49, 5.42], [1.77, 5.79, 8.45], [1.55, 5.79, 5.99], [1.23, 7.86, 2.77], [1.27, 5.94, 0.92], [3.5, 8.09, 1.68], [0.07, 0.18, 6.97], [2.5, 1.22, 4.18], [1.78, 3.64, 9.88], [5.79, 5.13, 10.0], [1.8, 3.54, 4.7], [3.24, 7.48, 4.0], [0.01, 7.28, 9.37], [4.15, 2.91, 3.51], [6.37, 4.62, 3.53], [9.65, 6.89, 4.8], [2.51, 1.98, 1.63], [9.68, 9.24, 1.56], [9.08, 6.2, 7.29], [7.33, 1.13, 7.5], [2.34, 9.4, 5.8], [0.47, 9.57, 9.27]], "Fe": [[6.71, 0.56, 3.33], [4.22, 2.53, 9.87], [4.31, 0.63, 2.44], [4.12, 9.98, 9.89], [0.23, 1.53, 1.04], [8.29, 0.74, 9.78], [0.45, 9.37, 4.49], [9.62, 4.8, 9.33], [5.48, 3.45, 1.62], [5.62, 6.87, 4.81], [7.85, 4.65, 0.96], [0.94, 7.85, 7.13], [7.83, 2.61, 2.18], [9.29, 6.74, 1.78], [8.46, 3.6, 7.28], [4.01, 9.96, 7.55], [3.48, 5.54, 0.46], [0.93, 3.85, 7.3], [7.19, 5.19, 5.94], [6.91, 6.56, 2.17], [5.74, 1.27, 5.41], [3.31, 4.35, 6.77], [2.07, 9.77, 1.13], [4.67, 2.26, 7.47], [7.7, 6.85, 9.71], [6.2, 1.12, 0.94], [7.09, 2.92, 9.26], [2.13, 1.22, 9.17], [2.66, 4.2, 2.28], [3.7, 5.19, 4.53], [8.12, 0.14, 5.48], [8.24, 8.5, 3.52], [5.74, 4.37, 7.81], [4.4, 9.43, 4.67], [7.8, 2.74, 4.87], [6.34, 6.86, 7.69], [0.04, 2.02, 5.59], [4.11, 6.21, 8.32], [8.4, 8.67, 7.82], [4.72, 5.91, 2.45], [3.64, 7.41, 6.4], [0.23, 3.9, 1.74], [1.1, 5.58, 3.56], [6.42, 9.23, 9.09]]}}, "density": {"method": "The volume that VASP's r²SCAN gave after the learned potential's quench.", "known_error": "Against 31 measured amorphous metals it was 3% high on average, and its root-mean-square error in a change was 9%.", "g_per_cm3": 7.7}}